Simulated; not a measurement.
{"formula": "InV4Te8", "space_group": "F-43m", "property": "orbital make-up of the electronic states", "method": {"name": "r²SCAN+rVV10, with Löwdin's projections of the states", "program": "our DFT code", "known_error": "In our tests on 61 crystals, our DFT code and VASP agreed within 0.05 eV on a centre and 1 point on a share nine times in ten, but another choice of orbitals often changes a share by 10 to 60% of itself, and typically moves a centre by 0.1 eV, or by 0.3 for an early metal's d and 0.7 for a metal's p."}, "notes": ["Our DFT code projects the states on free atoms' orbitals, made orthogonal by Löwdin's method, and our own script averages over energy, so counts and shares are approximate.", "A shell's centre is the mean energy of the middle 80% of its filled states, over all its element's atoms, and its marks are the means around their 10% and 90% points. Its count includes its share of the bonds, so a formally empty shell has one too.", "Energies are from the Fermi level, and states are counted down to −17 eV. A shell may have gaps between its marks, so its centre is a mean and needn't be a level. Weight in a distant band can pull a mark far out, and the centre too.", "Densities of states are of both spins, and are converged to about 5%, except beside narrow peaks and in dips. Those at the Fermi level are averaged over about 0.1 eV, so beside a steep edge they take in its tail.", "The rest of the states lies in shells that aren't named, such as most elements' outer s, or in no orbital, as between the atoms. Most metals' empty p shells aren't projected on, so their neighbours' counts and shares take in part of that weight.", "These states are calculated without spin–orbit coupling, which would split In 5p and Te 5p.", "The remaining notes are on the crystal's structure and ground state.", "r²SCAN+rVV10 can give a metal moments that are too large, or that the real one lacks, and can choose the wrong order."], "caution": "The crystal's structure or ground state is in some doubt; see the notes after the results.", "structure": {"cell": {"a": 11.246}, "sites": [["In", "4a", 0, 0, 0], ["V", "16e", 0.3916, 0.3916, 0.3916], ["Te", "16e", 0.1408, 0.1408, 0.1408], ["Te", "16e", 0.6284, 0.6284, 0.6284]], "relaxed_in": "r²SCAN+rVV10", "starting_structure": "a calculated one from the Alexandria database"}, "values": {"filled_shells": {"In 5s": {"electrons_per_atom": 1.1, "centre_eV": -6.58, "lower_mark_eV": -11.8, "upper_mark_eV": -2.8}, "In 5p": {"electrons_per_atom": 1.8, "centre_eV": null, "lower_mark_eV": null, "upper_mark_eV": -1.1}, "V 3d": {"electrons_per_atom": 3.8, "centre_eV": -1.71, "lower_mark_eV": -3.9, "upper_mark_eV": -0.6}, "Te 5s": {"electrons_per_atom": 1.8, "centre_eV": -11.21, "lower_mark_eV": -12.2, "upper_mark_eV": -8.4}, "Te 5p": {"electrons_per_atom": 4.4, "centre_eV": -2.83, "lower_mark_eV": -4.9, "upper_mark_eV": -1.2}}, "states_at_the_fermi_level_per_eV_per_atom": 0.067, "mean_states_per_eV_per_atom_in_ranges_from_the_fermi_level": {"−1.5 to 0 eV": 0.72, "−0.3 to 0 eV": 0.3, "0 to 0.3 eV": 0.45, "0 to 1.5 eV": 0.52}, "shares_at_the_fermi_level_percent": {"V 3d": 74, "Te 5p": 22, "In 5p": 2, "Te 5s": 1, "the rest": 1}, "states_at_the_fermi_level_per_eV_per_atom_of_its_element": {"In 5s": 0.001, "In 5p": 0.016, "V 3d": 0.16, "Te 5s": 0.001, "Te 5p": 0.023}}, "ground_state": {"method": "r²SCAN+rVV10", "program": "our DFT code", "energy_above_hull_meV_per_atom": 30, "magnetic_order": "ferromagnetic"}, "notes_on_the_results": {"notes": ["Part of In 5p lies far down, among the s bands, which pull its lower mark down to −11.6 eV, and can pull its centre too, which comes out at −5.17 eV, so neither is given as a value.", "Within 1.5 eV of the Fermi level the density of states, per eV and atom and averaged over about 0.1 eV, is highest (1.23) at −1.00 eV. Within 1.5 eV of the Fermi level it is lowest (0.067) at the Fermi level.", "The remaining notes are on the crystal's structure and ground state.", "A distortion to a lower symmetry strains the crystal by up to 0.8% and shifts atoms by up to 0.06 Å, which is averaged out in the structure that is given.", "The ground state's bands, in r²SCAN+rVV10, touch or overlap only slightly, and that functional can close a real gap.", "Spin–orbit coupling takes the ground state's density of states at the Fermi level from 0.07 to 0.17 per eV per atom."]}, "run_times": {"this_property": ["Our DFT code, r²SCAN+rVV10 single point with density of states (13 atoms, 6×6×6 k-mesh, 10×10×10 k-mesh for the density of states, spin-polarised): 4.5 min on 16 vCPUs (Intel Xeon)."]}}